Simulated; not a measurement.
{"formula": "RbHgFe2I8", "space_group": "P1", "property": "magnetic ground state among collinear orders", "method": {"name": "r²SCAN+U+rVV10 (U = 2.5 eV on Fe)", "program": "dft", "known_error": "On oxides and halides with a U in our tests, it told rightly whether a magnet has a net moment or is an antiferromagnet in 158 of 184, missed measured ordered moments by 0.3 μB on average, and gave an order to 10 of 11 that really have none. Its competing phases and elements may have used any of our builds. Put on one zero, their energies agreed within 0.13 meV per atom in nine of ten, but about one magnetic run in fifty ended in another state."}, "notes": ["The moments are spins alone, and a site's is that within a sphere whose radius is about 0.4 of its atom's shortest bond.", "A label such as Fe2 counts that element's sites, in the structure's order.", "The values with spin–orbit coupling rest on a further run, with no atom moved and the spins started along c. All the others leave it out.", "In our tests on five chlorides and bromides, the gap in r²SCAN with a U was up to 1.5 eV too narrow.", "With spin–orbit coupling a gap in r²SCAN+U+rVV10 is usually too narrow, so it needn't be nearer the real one than the gap without.", "With a U, an order of the d orbitals can distort a crystal far more than it really does."], "caution": "Some of these results are doubtful; see the notes after them.", "structure": {"cell": {"a": 6.968, "b": 6.979, "c": 11.24, "alpha": 81.63, "beta": 82.83, "gamma": 73.76}, "sites": [["Rb", "1a", 0, 0, 0], ["Hg", "1a", 0.0398, 0.9745, 0.4734], ["Fe", "1a", 0.2947, 0.4245, 0.245], ["Fe", "1a", 0.5387, 0.7152, 0.7394], ["I", "1a", 0.0797, 0.3635, 0.4558], ["I", "1a", 0.1357, 0.4513, 0.0441], ["I", "1a", 0.1635, 0.7449, 0.708], ["I", "1a", 0.285, 0.8109, 0.2773], ["I", "1a", 0.5488, 0.8691, 0.9292], ["I", "1a", 0.638, 0.9214, 0.5396], ["I", "1a", 0.6705, 0.2306, 0.2394], ["I", "1a", 0.7311, 0.3513, 0.7564]], "relaxed_in": "r²SCAN+U+rVV10 (U = 2.5 eV on Fe)", "starting_structure": "a calculated one from the Alexandria database"}, "values": {"magnetic_order": "antiferromagnetic", "kind_of_order_is_decided_in_this_method": true, "net_moment_μB_per_formula_unit": 0.0, "site_moments_μB": {"Fe2": [3.79, -3.79], "Fe1": [3.56, -3.56], "I6": [0.11, -0.11], "I5": [0.12, -0.12], "I2": [0.04, -0.04], "I3": [0.09, -0.09], "I8": [0.14, -0.14]}, "with_spin_orbit": {"sizes_of_spin_moments_μB": {"Fe": {"from": 3.56, "to": 3.77}}}, "without_it_on_the_same_k_points": {"sizes_of_spin_moments_μB": {"Fe": {"from": 3.56, "to": 3.79}}}, "list_of_orders": [{"order": "the ground state's order (spins opposed in all of the Fe1–Fe2 pairs at 5.95 Å, none at 6.74 Å, all at 6.92 Å and half of the Fe2–Fe2 pairs at 6.97 Å)", "energy_meV_per_magnetic_atom": -9.2}, {"order": "spins opposed in none of the Fe1–Fe2 pairs at 5.95 Å, none at 6.74 Å, all at 6.92 Å and half of the Fe2–Fe2 pairs at 6.97 Å", "energy_meV_per_magnetic_atom": -9.1}, {"order": "spins opposed in all of the Fe1–Fe2 pairs at 5.95 Å, none at 6.74 Å, all at 6.92 Å and all of the Fe2–Fe2 pairs at 6.97 Å", "energy_meV_per_magnetic_atom": -7.7}, {"order": "parallel spins", "energy_meV_per_magnetic_atom": 0}]}, "ground_state": {"method": "r²SCAN+U+rVV10", "program": "dft", "energy_above_hull_meV_per_atom": 88}, "notes_on_the_results": {"notes": ["By their coarse meshes of k-points, the list's energies can be several meV off.", "The crystal's relaxation began in space group C2/m with 12 atoms in the primitive cell, and didn't keep that symmetry.", "Spins are opposed in all of the Fe1–Fe2 pairs at 5.95 Å and in none at 6.74 Å. The spins form (011) layers 1.3 to 4.7 Å apart, two up and two down.", "This is the lowest state found from 34 collinear starts. The list's distances and energies, per Fe, are from rougher runs with fewer k-points, on one structure close to the final one. With the two compared states relaxed and with the full k-points, this state lies 8.6 meV per Fe below parallel spins. The list leaves out further states.", "Parallel spins end 32 meV per Fe lower from a later start than from their first one, which may come from another structure, other moments or another filling of the orbitals.", "The electrons with a U may settle in several states, and this is the lowest that a search found in this cell. The orbitals with a U have less symmetry than the starting structure, and the atoms were free to follow.", "The ground state's band edges weren't searched for again with spin–orbit coupling, so its gap with that may be too wide."]}}